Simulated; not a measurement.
{"formula": "LaAgSe2", "space_group": "Pm", "property": "Bader charges", "method": {"name": "r²SCAN+rVV10, with Bader's analysis of the density", "program": "our DFT code", "known_error": "In our tests on over 100 crystals, our DFT code's and VASP's mean charges of an element differed by 0.01 e in the median, and by about 0.3 e at most, in perchlorates, where our DFT code's match a calculation with all the electrons."}, "notes": ["Sites are numbered by element in the order of the structure's list, and are given only where an element's atoms differ by 0.05 e or more.", "A Bader charge is not an oxidation state: in a salt it's usually smaller, and in an alloy it also counts how the atoms share the space.", "Our own script averages the atoms' charges, and gives any maximum of the density on a bond between two like atoms of a non-metal or metalloid to those atoms.", "The remaining notes are on the crystal's structure and ground state.", "r²SCAN+rVV10 puts Cu's and Ag's filled d levels too high, so such a compound's gap is typically 0.6 to 1.1 eV too narrow, and can close."], "caution": "The crystal's structure or ground state is in some doubt; see the notes after the results.", "structure": {"cell": {"a": 4.017, "b": 4.609, "c": 5.703, "beta": 104.19}, "sites": [["Ag", "1a", 0, 0, 0], ["La", "1b", 0.0301, 0.5, 0.4795], ["Se", "1a", 0.4848, 0, 0.3992], ["Se", "1b", 0.7157, 0.5, 0.8987]], "relaxed_in": "r²SCAN+rVV10", "starting_structure": "a calculated one from the Alexandria database"}, "values": {"mean_charges_e": {"Ag": 0.22, "La": 1.82, "Se": -1.02}, "charges_of_unlike_sites_e": {"Se1": -1.11, "Se2": -0.93}, "mean_basin_volumes_Å3": {"Ag": 21.9, "La": 21.9, "Se": 29.3}}, "ground_state": {"method": "r²SCAN+rVV10", "program": "our DFT code", "energy_above_hull_meV_per_atom": 111, "magnetic_order": "none"}, "notes_on_the_results": {"notes": ["The remaining notes are on the crystal's structure and ground state.", "The crystal's relaxation moved far from the starting structure.", "Another structure of this formula, one built by analogy with a form of LaCuSe₂, in space group P2_1/c, lies 111 meV per atom below the crystal."]}, "run_times": {"this_property": ["Our DFT code, r²SCAN+rVV10 single point with Bader charges (4 atoms, 350 k-points): 41 s on 4 vCPUs (Intel Xeon)."]}}